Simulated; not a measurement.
{"material": "amorphous C₅₅Si₃₃N₁₂ at 2.682 g/cm³", "family": "covalent amorphous films", "design": {"base": "C", "second": "Si", "second_percent": 33, "third": "N", "third_percent": 12, "fourth": null, "fourth_percent": 0, "packing": 94}, "nominal_atomic_percent": {"C": 55.0, "N": 12.0, "Si": 33.0}, "method": "One cell of this glass, which learned potentials quenched from the melt and DFT then relaxed. One cell's values scatter about the glass's. Springs hindered gas molecules from forming while it was hot, and where there is Si they also hinder any O from bonding to C or H. The density is an input. So fast a quench leaves far more dangling bonds than a real film has, and the composition may really crystallise or unmix. VASP then calculated the cells in r²SCAN+rVV10 at one k-point, without spin. A cell counts as relaxed if no force is over 0.15 eV/Å. A learned potential proposes how the ions follow a strain or a field, and directions in which it slides are pinned. That can leave one cell's modulus a fifth too high. The moduli are Voigt's averages, an upper bound. Neighbours are counted within 0.4 Å of the sum of their covalent radii but not across four-membered rings, and their means are over the atoms other than hydrogen. The mean bond length averages each kind of bond's median, and leaves out bonds to hydrogen. The formation energy is from the elements' crystals and molecules, whose runs had their own cutoff and k-meshes, with no correction. The electrons' responses are plain r²SCAN's. The spectrum is of independent electrons on a finer mesh, with the empty bands raised by HSE06's shift. The index is at 633 nm, from ε∞ in a finite field, with that spectrum's dispersion. A defect's absorption can pull a cell's index below √ε∞.", "check_against_measurements": {"summary": "Against measurements on deposited films, at their measured densities, this method's mean error, and its root-mean-square error in a change, were: Young's modulus 15% high and 31% (9 cases, and 4 with no value); index 31% high and 76% (10 cases, and 7 with no value); dielectric constant κ 4% low and 23% (13 cases, and 1 with no value). Over amorphous materials of all sorts, they were 1% high and 2% for 50 bond lengths, and 1% high and 13% for 53 coordination numbers. The index did no better than predicting no change. No formation energy or thermal conductivity was compared.", "properties": {"Young's modulus": {"bar": "missed, with an error in a change of 31%, against a bar of 22% and 143% for predicting no change", "least_change_taken_as_resolved": "37%"}, "dielectric constant κ": {"bar": "missed, with an error in a change of 23%, against a bar of 15% and 40% for predicting no change", "least_change_taken_as_resolved": "27%"}, "mean bond length": {"bar": "missed, with an error in a change of 2.7% among films, against a bar of 2% and 22% for predicting no change", "least_change_taken_as_resolved": "4%"}, "mean coordination number": {"bar": "missed, with an error in a change of 13% (15% among films), against a bar of 10% and 69% for predicting no change", "least_change_taken_as_resolved": "17%"}}, "failed": {"refractive index": "an error in a change of 76%, against a bar of 3.5% and 18% for predicting no change"}}, "atoms_in_the_cell": {"C": 55, "N": 12, "Si": 33}, "density_g_per_cm3": 2.682, "youngs_modulus_gpa": 245.271, "mean_coordination": 3.52, "mean_bond_length_angstrom": 1.746, "formation_energy_ev_per_atom": 0.134, "pressure_gpa": -0.425, "bulk_modulus_gpa": 149.521, "shear_modulus_gpa": 99.98, "hse06_gap_between_levels_at_gamma_ev": 0.377, "failures": ["It gave no response to a field. Its gap in r²SCAN is under 0.25 eV, which is too narrow for a finite field."], "structure_from_the_learned_potential": {"cubic_cell_side_angstrom": 10.282, "positions_angstrom": {"C": [[1.811, 5.764, 4.542], [7.573, 0.201, 1.525], [9.485, 3.4, 1.847], [6.234, 3.791, 5.142], [1.371, 6.745, 2.017], [7.491, 6.869, 1.772], [5.568, 4.515, 2.688], [5.552, 9.819, 3.886], [0.031, 2.32, 1.544], [8.301, 1.094, 0.511], [5.564, 4.483, 8.055], [4.089, 2.322, 5.274], [8.326, 3.624, 1.085], [4.89, 3.746, 1.625], [4.89, 7.929, 6.337], [9.014, 5.231, 3.819], [1.833, 7.723, 6.847], [4.901, 2.403, 1.973], [8.188, 6.019, 6.555], [5.978, 6.517, 9.263], [0.194, 5.864, 9.558], [4.35, 1.295, 1.258], [2.828, 6.735, 4.384], [1.298, 1.233, 6.716], [5.253, 6.516, 6.695], [4.963, 3.31, 5.813], [5.645, 1.841, 9.433], [4.628, 1.236, 10.178], [9.885, 1.241, 0.769], [4.497, 1.605, 4.168], [1.084, 6.554, 6.726], [4.023, 0.422, 7.563], [0.992, 5.617, 5.691], [8.3, 1.321, 4.206], [9.184, 8.534, 3.115], [2.965, 9.745, 4.448], [3.426, 3.212, 7.665], [8.424, 6.875, 7.596], [5.537, 2.234, 3.285], [0.357, 0.272, 0.079], [0.7, 3.491, 8.616], [6.632, 2.82, 9.783], [9.305, 3.213, 5.903], [4.754, 3.554, 7.237], [6.326, 4.139, 9.207], [2.417, 9.212, 2.986], [9.835, 4.187, 3.085], [1.843, 10.231, 0.056], [6.681, 5.337, 9.835], [1.124, 8.553, 7.915], [4.321, 0.154, 4.117], [0.372, 4.663, 9.088], [5.919, 3.621, 3.684], [7.744, 2.559, 0.33], [5.44, 5.914, 7.946]], "N": [[0.108, 9.717, 5.357], [6.607, 6.868, 4.247], [2.249, 3.91, 2.146], [8.436, 8.53, 9.976], [3.163, 5.806, 0.046], [4.572, 7.216, 1.785], [6.853, 1.371, 6.793], [7.636, 9.16, 5.582], [6.496, 9.208, 8.166], [9.042, 10.249, 7.808], [1.043, 1.848, 3.977], [3.89, 8.346, 9.243]], "Si": [[7.317, 7.808, 8.81], [9.054, 10.106, 9.543], [7.496, 10.065, 7.056], [10.217, 7.01, 8.064], [4.423, 7.007, 10.247], [5.418, 1.685, 7.675], [8.036, 8.688, 1.403], [5.876, 6.373, 2.578], [6.824, 0.799, 3.09], [2.145, 8.608, 9.481], [1.424, 0.52, 4.969], [1.226, 5.068, 2.921], [0.312, 2.715, 7.047], [3.304, 4.222, 0.775], [3.063, 7.403, 2.693], [9.477, 5.072, 5.557], [6.534, 5.662, 5.678], [2.511, 3.089, 9.195], [9.756, 2.562, 4.146], [1.65, 2.267, 2.384], [2.759, 0.375, 1.701], [4.778, 9.045, 7.866], [7.843, 5.367, 0.814], [6.136, 8.474, 4.978], [8.884, 9.78, 4.525], [3.041, 1.718, 6.69], [0.294, 9.975, 7.08], [0.691, 8.291, 2.773], [1.619, 6.627, 0.222], [3.114, 0.879, 9.217], [8.334, 6.802, 3.383], [7.611, 2.404, 5.629], [3.13, 8.057, 5.576]]}}, "structure_relaxed_by_dft": {"cubic_cell_side_angstrom": 10.282, "positions_angstrom": {"C": [[1.815, 5.738, 4.533], [7.546, 0.192, 1.493], [9.463, 3.41, 1.849], [6.26, 3.786, 5.151], [1.352, 6.747, 2.011], [7.461, 6.887, 1.787], [5.544, 4.537, 2.723], [5.576, 9.827, 3.862], [0.015, 2.319, 1.559], [8.309, 1.102, 0.488], [5.558, 4.497, 8.048], [4.097, 2.329, 5.259], [8.324, 3.636, 1.072], [4.873, 3.767, 1.649], [4.894, 7.956, 6.324], [8.96, 5.216, 3.836], [1.84, 7.709, 6.826], [4.903, 2.42, 1.974], [8.219, 5.996, 6.568], [5.96, 6.525, 9.266], [0.24, 5.853, 9.526], [4.349, 1.302, 1.258], [2.789, 6.768, 4.368], [1.305, 1.223, 6.74], [5.255, 6.521, 6.673], [4.984, 3.314, 5.838], [5.679, 1.811, 9.416], [4.671, 1.208, 10.185], [9.885, 1.272, 0.739], [4.52, 1.624, 4.168], [1.113, 6.534, 6.703], [4.01, 0.428, 7.564], [1.03, 5.563, 5.68], [8.297, 1.318, 4.198], [9.192, 8.566, 3.086], [2.99, 9.761, 4.439], [3.394, 3.26, 7.642], [8.425, 6.864, 7.605], [5.56, 2.248, 3.279], [0.348, 0.297, 0.052], [0.66, 3.423, 8.659], [6.652, 2.817, 9.756], [9.3, 3.2, 5.93], [4.708, 3.62, 7.216], [6.315, 4.137, 9.199], [2.43, 9.228, 2.992], [9.817, 4.184, 3.096], [1.838, 10.253, 0.045], [6.632, 5.33, 9.857], [1.127, 8.538, 7.908], [4.352, 0.168, 4.114], [0.371, 4.625, 9.109], [5.925, 3.626, 3.698], [7.752, 2.563, 0.293], [5.456, 5.936, 7.928]], "N": [[0.121, 9.711, 5.342], [6.626, 6.894, 4.262], [2.215, 3.91, 2.116], [8.459, 8.499, 9.972], [3.16, 5.816, 0.049], [4.564, 7.229, 1.788], [6.849, 1.344, 6.76], [7.655, 9.157, 5.586], [6.501, 9.202, 8.172], [9.053, 10.257, 7.798], [1.048, 1.864, 4.005], [3.881, 8.353, 9.234]], "Si": [[7.314, 7.788, 8.818], [9.047, 10.098, 9.534], [7.506, 10.052, 7.059], [10.238, 6.982, 8.043], [4.422, 7.022, 10.252], [5.436, 1.631, 7.673], [8.037, 8.674, 1.395], [5.864, 6.393, 2.607], [6.849, 0.817, 3.066], [2.14, 8.62, 9.469], [1.442, 0.526, 4.973], [1.219, 5.065, 2.917], [0.24, 2.638, 7.119], [3.302, 4.224, 0.771], [3.052, 7.417, 2.682], [9.506, 5.045, 5.572], [6.551, 5.656, 5.676], [2.499, 3.104, 9.18], [9.749, 2.561, 4.157], [1.629, 2.267, 2.403], [2.75, 0.395, 1.701], [4.777, 9.048, 7.853], [7.734, 5.33, 0.883], [6.142, 8.495, 4.994], [8.892, 9.788, 4.516], [3.036, 1.729, 6.699], [0.309, 9.952, 7.073], [0.725, 8.254, 2.893], [1.611, 6.628, 0.22], [3.145, 0.884, 9.237], [8.334, 6.817, 3.389], [7.619, 2.397, 5.624], [3.147, 8.075, 5.574]]}}, "run_times": ["melt and quenches on learned NEPs in LAMMPS, and an anneal on PET-MAD-S 1.6, 6 runs (100 atoms): 4,897 to 5,192 s each on 4 vCPUs (AMD EPYC).", "r²SCAN+rVV10 relaxation in VASP, 6 runs (100 atoms): 360 to 517 s each on 16 vCPUs (AMD EPYC, Intel Xeon).", "r²SCAN response to a field in VASP (100 atoms): 1,943 s on 16 vCPUs (AMD EPYC).", "r²SCAN+rVV10 force constants in VASP (100 atoms): 588 s on 16 vCPUs (AMD EPYC).", "r²SCAN+rVV10 elastic constants in VASP, 6 runs (100 atoms): 465 to 912 s each on 16 vCPUs (AMD EPYC, Intel Xeon).", "HSE06 levels in VASP, 4 runs (100 atoms): 61 to 324 s each on 16 vCPUs (Intel Xeon).", "r²SCAN optical spectrum in VASP, 4 runs (100 atoms): 327 to 409 s each on 16 vCPUs (AMD EPYC, Intel Xeon).", "r²SCAN response to a field in VASP, with no result, 3 runs: 62 to 73 s each on 16 vCPUs (AMD EPYC)."]}